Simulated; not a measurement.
{"material": "amorphous Sc₀.₇Nb₀.₃O₁.₈ on GaN", "family": "amorphous insulators on GaN and silicon carbide", "design": {"channel": "GaN", "host": "Sc", "guest": "Nb", "share": 0.3, "nitrogen": 0}, "what": "band alignment of amorphous Sc₀.₇Nb₀.₃O₁.₈ on GaN(0001)", "method": "The line-up is the mean of 10 stacks in r²SCAN, and the insulator's edges are the median of 6 vibrating cells in dielectric-dependent PBE0. All were quenched with the learned potential PET-MAD. The channel's edges are HSE06's, with spin–orbit coupling. The code is our DFT code, but for the channel's lattice and spin–orbit shift and the permittivity, which are VASP's. The interfaces are abrupt, with no interlayer. A stack has a gap if r²SCAN gives it over 0.3 eV at its one k-point. The others are averaged in, and the barriers are unsound if they are the majority. The optical permittivity is from r²SCAN in VASP.", "check_against_measurements": {"summary": "Barriers for holes were compared with 18 photoemission values from three groups, mostly of simple oxides on GaN. A change of insulator within one group's values was 0.63 eV off, against 1.03 eV for predicting no change, but among the metal oxides alone it was hardly better than predicting no change. Barriers for electrons failed the same check (1.6 eV off, no better than no change), and oxynitrides, the interface's own dipole and the other properties are unchecked.", "properties": {"barrier for holes": {"bar": "missed, with an error in a change of 0.63 eV, where 0.5 was allowed and predicting no change gives 1.03", "least_change_taken_as_resolved": "0.65 eV"}}, "failed": {"barrier for electrons": "an error in a change of 1.63 eV, against a bar of 0.50 and 1.60 for predicting no change"}}, "known_limit": "Against 12 measured cases on GaN and SiC, ten of this method's conduction edges were within about 0.8 eV, as often high as low. MgO's was about 3 eV too low, and that of an oxide of Al and Ti 1.5 eV too high. So a change in the barrier for electrons between insulators was no better than predicting none.", "caveats": ["By our own rule, a cell is partly crystallised if its cations' strongest Bragg peak is over half a perfect crystal's. Glassy ones have 0.15 to 0.4 of it, and some lie between.", "The hybrid's gaps of these glasses can miss those of real films by about 2 eV either way. Silica's is 9.9 eV against a measured 8.9 (Afanas'ev and Stesmans, 2000), and MgO's barriers on GaN are 2.3 eV for holes and 0.1 for electrons, against a measured 1.2 and 2.8 (Supardan and colleagues, 2019)."], "percent_of_stacks_with_a_gap": 100.0, "channel_gap_ev": 3.154, "values": {"electron_barrier_ev": 1.217, "hole_barrier_ev": 1.077, "insulator_gap_ev": 5.448}, "standard_errors_of_sampling": {"electron_barrier_ev": 0.106, "hole_barrier_ev": 0.101, "insulator_gap_ev": 0.113}, "partly_crystallised_but_counted_with_the_rest": {"stacks": "0 of 10", "cells_of_the_glass": "0 of 6"}, "definitions": "The barrier for holes is the channel's valence edge less the insulator's, and that for electrons is the insulator's conduction edge less the channel's. By our own rule, the glass's valence edge passes over one filled level for every 20 anions, which in oxides usually puts it 0.2 to 0.7 eV under the highest, and with nitrogen can put it further. Its conduction edge passes over up to as many empty levels that are spread over fewer than ten atoms.", "run_times": ["r²SCAN and HSE06 on the channel's crystal in our DFT code (4 atoms): 11 s on 16 vCPUs (Intel Xeon).", "melt, quench and vibrations of the glass with PET-MAD, 6 runs (101 atoms): 1,791 to 2,035 s each on 4 vCPUs (AMD EPYC).", "r²SCAN relaxation of the glass in our DFT code, 6 runs (101 atoms): 154 to 974 s each on 16 vCPUs (AMD EPYC, Intel Xeon).", "levels of the glass in our DFT code, once with HSE06 and twice with dielectric-dependent PBE0, 6 runs (101 atoms): 238 to 1,320 s each on 16 vCPUs (AMD EPYC, Intel Xeon).", "melt and quench of the insulator on the channel with PET-MAD, 10 runs (289 atoms): 1,295 to 3,880 s each on 16 vCPUs (AMD EPYC).", "r²SCAN relaxation of the stack in our DFT code, 10 runs (379 atoms): 426 to 874 s each on 16 vCPUs (AMD EPYC, Intel Xeon)."]}